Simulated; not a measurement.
{"formula": "La2Au3Al4Si2", "space_group": "Cmmm", "property": "relaxed structure and formation energy", "method": {"name": "r²SCAN", "program": "our DFT code", "known_error": "On alloys and other crystals with few anions or none in our tests, it missed measured formation enthalpies by 0.05 eV per atom and volumes by 1.5% on average. Its competing phases and elements may have used one too. Put on one zero, their energies agreed within 0.13 meV per atom in nine of ten, but about one magnetic run in fifty ended in another state."}, "notes": ["A learned potential took the relaxation's first steps, and DFT finished it. No distortion of lower symmetry was looked for, except any that an order of spins or orbitals brings, so the crystal may be unstable against one.", "The values with spin–orbit coupling rest on a further run, with no atom moved. All the others leave it out. In our tests on six compounds, our DFT code and VASP differed by 0.01 eV per atom on average in the coupling's effect on the formation energy.", "The hull is built from a list of measured and predicted phases of these elements, in the same method. Most of those were relaxed by a learned potential and then loosely by DFT, which in a few left the potential's cell as it was.", "In our tests the cohesive energies of 22 transition metals missed by 0.4 eV per atom on average, and a compound carries its elements' errors in proportion.", "The states at the Fermi level are averaged over about 0.1 eV.", "A label such as Au1 counts that element's sites, in the structure's order.", "The formation energy is relative to double hcp La, fcc Au, fcc Al and diamond Si.", "Our list of phases has no other structure of this formula, so none was compared."], "values": {"formation_energy_eV_per_atom": -0.77, "energy_above_hull_meV_per_atom": 0, "cohesive_energy_eV_per_atom": 4.57, "band_gap_eV": 0.0, "states_at_fermi_level_per_eV_per_atom": 0.34, "unenhanced_sommerfeld_coefficient_mJ_per_K2_per_mol_of_atoms": 0.8, "density_g_per_cm3": 7.69, "volume_Å3_per_atom": 20.29, "magnetic_order": "none", "formation_energy_with_spin_orbit_eV_per_atom": -0.802, "band_gap_with_spin_orbit_eV": 0.0, "states_at_fermi_level_with_spin_orbit_per_eV_per_atom": 0.34, "dimensions_of_bonding": 3, "is_polar": false, "nearest_neighbours_Å": {"Si–Si": 2.45, "Au–Si": 2.48, "Au–Al": 2.59, "La–Si": 3.22}, "neighbours": {"La": "6 Si (2 at 3.22 and 4 at 3.28 Å), 4 Au at 3.32 Å and 4 Al (2 at 3.48 and 2 at 3.50 Å)", "Au1": "8 Al (4 at 2.60 and 4 at 2.61 Å) [cube]", "Au2": "1 Si at 2.48 Å, 4 Al (2 at 2.59 and 2 at 2.61 Å) and 4 La at 3.32 Å", "Al1": "4 Au (2 at 2.60 and 2 at 2.61 Å), 5 Al (1 at 2.93 and 4 at 3.05 Å) and 2 La at 3.48 Å", "Al2": "4 Au (2 at 2.59 and 2 at 2.61 Å), 5 Al (1 at 2.92 and 4 at 3.05 Å) and 2 La at 3.50 Å", "Si": "2 Si at 2.45 Å, 1 Au at 2.48 Å and 6 La (2 at 3.22 and 4 at 3.28 Å)"}, "lowest_mixture_of_other_formulas": [{"formula": "LaAu2Al4Si", "space_group": "P4/nmm", "share_of_atoms": 0.566, "formation_energy_eV_per_atom": -0.668, "structure_is_from": "OQMD"}, {"formula": "La2AuSi3", "space_group": "Fmmm", "share_of_atoms": 0.182, "formation_energy_eV_per_atom": -0.906, "structure_is_from": "Alexandria"}, {"formula": "LaAu2Al2", "space_group": "P4/nmm", "share_of_atoms": 0.151, "formation_energy_eV_per_atom": -0.83, "structure_is_by_analogy": true}, {"formula": "LaAu2AlSi", "space_group": "P4/nmm", "share_of_atoms": 0.101, "formation_energy_eV_per_atom": -0.8, "structure_is_by_analogy": true}], "energy_above_that_mixture_meV_per_atom": -20}, "structure": {"cell": {"a": 4.298, "b": 23.945, "c": 4.337}, "sites": [["La", "4i", 0, 0.1756, 0], ["Au", "2a", 0, 0, 0], ["Au", "4j", 0, 0.3784, 0.5], ["Al", "4i", 0, 0.4389, 0], ["Al", "4j", 0, 0.061, 0.5], ["Si", "4j", 0, 0.2748, 0.5]], "relaxed_in": "r²SCAN", "before_relaxation": {"source": "a guess, made by putting other elements into another crystal's structure, and relaxing or resizing it with learned potentials", "space_group": "Cmmm", "cell": {"a": 4.272, "b": 23.896, "c": 4.376}, "sites": [["La", "4i", 0, 0.1775, 0], ["Au", "2a", 0, 0, 0], ["Au", "4j", 0, 0.3786, 0.5], ["Al", "4i", 0, 0.4375, 0], ["Al", "4j", 0, 0.0612, 0.5], ["Si", "4j", 0, 0.2754, 0.5]]}}, "notes_on_the_results": {"notes": ["The relaxed crystal is itself among the listed phases, one built by analogy with a form of Th₂Au₃Al₄Si₂.", "No lower state came from starting with parallel or opposed spins."]}, "run_times": {"relaxation_and_ground_state": ["The learned potential PET-MAD, first guess at the structure, which DFT may not use (11 atoms): 9 s on 4 vCPUs (Intel Xeon).", "Our DFT code, r²SCAN single point, 7 runs (11 atoms): from 14 s (160 k-points, light settings) to 30 s (160 k-points, spin-polarised, light settings) on 4 vCPUs (AMD EPYC), summing to 2.4 min.", "Our DFT code, r²SCAN single point, 5 runs: from 15 s (22 atoms, 80 k-points, spin-polarised, light settings) to 27 s (22 atoms, 144 k-points, spin-polarised, light settings) on 16 vCPUs (AMD EPYC), summing to 94 s.", "Our DFT code, r²SCAN relaxation (11 atoms, 243 k-points, 6 steps): 12 s on 16 vCPUs (AMD EPYC).", "Our DFT code, r²SCAN single point with band energies (11 atoms, 243 k-points, bands at 177 k-points): 12 s on 16 vCPUs (AMD EPYC).", "Our DFT code, r²SCAN single point with density of states (11 atoms, 100 k-points, 800-point k-mesh for the density of states): 7 s on 16 vCPUs (AMD EPYC).", "Our DFT code, r²SCAN+SOC single point with density of states (11 atoms, 100 k-points, 800-point k-mesh for the density of states): 27 s on 16 vCPUs (AMD EPYC).", "Together these used 51 vCPU-minutes."]}}